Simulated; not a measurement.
{"formula": "Sr2SF2", "space_group": "P-3m1", "property": "effective masses", "method": {"name": "r²SCAN without spin–orbit coupling or phonons, as the bare bands' conductivity masses, averaged over each edge's carriers at 300 K", "program": "The DFT code and BoltzTraP2 26.3.1", "known_error": "In our tests against HSE06 with spin–orbit coupling, r²SCAN's mean masses were 8% off for the electrons of 12 semiconductors and 13% off for the holes of nine, which were mostly too light."}, "notes": ["A carrier's mass is the harmonic mean over directions.", "The distance to the next band is the least at one k-point, among the states within 0.1 eV of the edge.", "Spin–orbit coupling splits a degenerate valence top, and can make the holes' density-of-states mass lighter.", "Values are capped at 50 mₑ. A heavier mass is only rough, and the interpolation's noise can make it far too light.", "The remaining notes are on the crystal's structure and ground state.", "The gap in r²SCAN is typically 20 to 30% too narrow, by our tests."], "structure": {"cell": {"a": 4.163, "c": 6.891}, "sites": [["Sr", "2d", "1/3", "2/3", 0.2573], ["S", "1a", 0, 0, 0], ["F", "2d", "1/3", "2/3", 0.6189]], "relaxed_in": "r²SCAN", "starting_structure": "a calculated one, made by putting other elements into a structure from the Materials Project or the Crystallography Open Database and relaxing it with the learned potential PET-OMat"}, "values": {"electron_mass_mₑ": 0.56, "electron_masses_by_direction_mₑ": {"in the ab plane": 0.65, "along c": 0.43}, "electron_density_of_states_mass_mₑ": 0.55, "effective_density_of_conduction_states_at_300_K_per_cm3": 1e+19, "conduction_bottom_at": "Γ", "distance_to_the_next_conduction_band_eV": 1.63, "hole_mass_mₑ": 2.6, "hole_masses_by_direction_mₑ": {"in the ab plane": 1.7, "along c": "over 50"}, "hole_density_of_states_mass_mₑ": 6.1, "effective_density_of_valence_states_at_300_K_per_cm3": 3.8e+20, "valence_top_at": "A", "distance_to_the_next_valence_band_eV": 0.0}, "ground_state": {"method": "r²SCAN", "program": "dft", "energy_above_hull_meV_per_atom": 27, "magnetic_order": "none"}, "notes_on_the_results": {"notes": ["Holes, whose edge lies at A: 1.74 mₑ in the ab plane and 56 along c, with a harmonic mean of 2.58. Their density-of-states mass, with all bands and valleys, is 6.14 mₑ. Two bands meet at the edge."]}, "run_times": {"this_property": ["r²SCAN single point with band energies, 5 runs (5 atoms, 144 k-points): from 6 s (bands at 72 k-points) to 11 s (bands at 320 k-points) on 4 vCPUs (AMD EPYC), summing to 43 s.", "BoltzTraP2, band interpolation and Boltzmann transport (5 atoms, 3 bands, 361 irreducible k-points): 6 s on 4 vCPUs (Intel Xeon).", "Together these used 3.3 vCPU-minutes."]}}